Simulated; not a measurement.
{"formula": "Cu9Ga2Al", "space_group": "P4/mmm", "property": "optical response and colour of a metal", "method": {"name": "r²SCAN", "program": "dft", "known_error": "In our tests on 21 metals, its reflectance near 633 nm missed the measured one by 4 percentage points in the median, but by 19 to 28 in copper, TiN and AuAl₂, and in an earlier test by 38 in VN."}, "notes": ["The spectrum is that of independent particles, without local fields or spin–orbit coupling. The free electrons' damping isn't calculated, but taken as 0.1 eV. The transitions between bands are smeared by 0.1 eV, and their lifetimes, which would smooth peaks and dips, are left out.", "A reflectance is a flat surface's at normal incidence, and the colour is that of its mirror reflection in daylight. They and ε are means over polarisations. The film is free-standing and has that mean ε, and the sunlight is AM1.5G. The sphere is far smaller than the wavelength, and a value for a range is a mean over photon energy.", "r²SCAN puts the filled d bands of Cu too high, so any transitions from them begin too low, in a true metal by some tenths of an eV.", "The lowest plasmon is taken as the first energy at which ε₁ rises through zero with an ε₂ under 2, or under 5 if that zero is sharp. The strongest peak of energy loss can lie far higher. Over 8 eV ε₁ often grazes zero, so the plasmon can be many eV wide, and another zero could have counted. Its energy hasn't been tested against measurement."], "structure": {"cell": {"a": 3.655, "c": 10.882}, "sites": [["Cu", "1a", 0, 0, 0], ["Cu", "2e", 0, 0.5, 0.5], ["Cu", "2g", 0, 0, 0.3335], ["Cu", "4i", 0, 0.5, 0.166], ["Ga", "2h", 0.5, 0.5, 0.3329], ["Al", "1c", 0.5, 0.5, 0]], "relaxed_in": "r²SCAN", "starting_structure": "a calculated one from the Alexandria database"}, "values": {"unscreened_plasma_energy_of_free_electrons_eV": 8.44, "least_unscreened_plasma_energy_over_polarisations_eV": 8.33, "polarisation_of_plasmon_and_onset": "none, as they are those of the mean ε", "lowest_plasmon_eV": 16.49, "interband_onset_eV": null, "reflectance_percent": {"450 nm": 57, "550 nm": 56, "633 nm": 68, "650 nm": 72}, "permittivity_at_633_nm": {"ε1": -8.8, "ε2": 7.7}, "interband_ε2": {"0.5 eV": 46, "0.75 eV": 11, "1 eV": 4.2, "1.25 eV": 2.5, "1.5 eV": 2.7, "2 eV": 7.4, "3 eV": 8.4, "5 eV": 7.0}, "plasmonic_quality_−ε1/ε2_at_633_nm": 1.1, "colour_CIELAB": {"L*": 81, "a*": 5, "b*": 1, "C*": 5}, "sunlight_absorbed_by_an_opaque_piece_percent": 21, "daylight_through_a_10_nm_film_percent": 37, "width_of_hyperbolic_range_eV": 0.0, "absorption_of_a_small_sphere_in_water_um2_per_um3": {"400 to 700 nm": 24, "700 to 1350 nm": 1.4}, "mean_interband_ε2_from_800_to_2500_nm": 9.5}, "ground_state": {"method": "r²SCAN", "program": "dft", "energy_above_hull_meV_per_atom": 9, "magnetic_order": "none"}, "notes_on_the_results": {"notes": ["The free electrons' plasma energy is 8.44 eV (8.5 across c and 8.3 along c). With the transitions between bands, the lowest plasmon lies at 16.49 eV, where the mean ε₁ rises through zero and ε₂, with the free electrons' part, is 0.97.", "Up to 8 eV, the mean ε₂ of the transitions between bands has a local peak of 12 at 2.4 eV. It is already over 1 at 0.3 eV, the lowest energy that is looked at, so no onset is given. A clear window, in which it stays under 1 just above the plasmon, is looked for only where the plasmon lies under 5 eV.", "At 633 nm, depending on the polarisation, it reflects 67% across c and 70% along c, a contrast of 2 points by the unrounded values.", "Between 0.5 and 5 eV, a small sphere of it in water absorbs with its most prominent peak at 4.28 eV, where its cross-section for each volume is 72 μm² per μm³ and ε is −2.2 + 6.1i. The sphere's plasmon needs ε₁ near −3.5 and a small ε₂."]}, "run_times": {"this_property": ["r²SCAN single point with independent-particle optics (12 atoms, 392 k-points, 150 bands, k·p interpolation between the k-points): 2.2 min on 4 vCPUs (AMD EPYC)."]}}